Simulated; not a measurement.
{"formula": "KRuTeO6", "space_group": "P312", "property": "refractive index and optical absorption", "method": {"name": "r²SCAN by independent particles, moved to HSE06's gap, without excitons, local fields, phonons or spin–orbit coupling", "program": "dft", "known_error": "We have no test on magnets, and in our tests on 54 other crystals with direct gaps over 1.2 eV, it missed the refractive index measured below the gap by 3% on average."}, "notes": ["Spin–orbit coupling, which is left out, may change the gap and this spectrum.", "The onsets share the error of HSE06's gap. In our one test on a magnet of a 4d or 5d metal HSE06's gap was about 2 eV wider than the measured one, and in 44 magnetic insulators of 3d metals it missed by 0.7 eV on average.", "The remaining notes are on the crystal's structure and ground state.", "The magnetic orders were compared without spin–orbit coupling, which is strong on Ru, and can change which is lowest.", "r²SCAN can choose the wrong magnetic order, or give one to a crystal that really has none."], "caution": "Some of these results are doubtful; see the notes after them.", "values": {"refractive_index_at_long_wavelengths": 2.05, "electronic_permittivity": 4.19, "refractive_index_at_589_nm": 2.19, "refractive_index_at_589_nm_by_polarisation": {"across c": 2.31, "along c": 1.93}, "birefringence_at_long_wavelengths": 0.285, "birefringence_at_589_nm": 0.429, "abbe_number": null, "onset_of_direct_absorption_at_1_per_μm_eV": 2.43, "onset_above_band_gap_eV": 0.05, "onset_of_direct_absorption_at_10_per_μm_eV": 2.94, "direct_absorption_at_589_nm_per_μm": 0, "efficiency_of_an_ideal_solar_cell_0.5_μm_thick_by_direct_absorption_percent": 12.8}, "structure": {"cell": {"a": 5.19, "c": 5.983}, "sites": [["K", "1a", 0, 0, 0], ["Ru", "1d", "1/3", "2/3", 0.5], ["Te", "1f", "2/3", "1/3", 0.5], ["O", "6l", 0.3793, 0.0019, 0.6799]], "relaxed_in": "r²SCAN", "starting_structure": "a calculated one from the Alexandria database"}, "ground_state": {"method": "r²SCAN", "program": "dft", "energy_above_hull_meV_per_atom": 0, "magnetic_order": "antiferromagnetic"}, "notes_on_the_results": {"notes": ["Every transition is moved up by 1.32 eV, which makes the least direct gap 2.43 eV, as in HSE06. The band gap in HSE06 is 2.38 eV, and without phonons nothing is absorbed between the two.", "The transition across r²SCAN's least direct gap is weak: its Kane energy 2|p|²/m is 0.04 eV, as a mean over polarisations (0.05 across c and 0.00 along c). No transition at that point up to 3.0 eV higher has a mean Kane energy of 1 eV.", "Some polarisation reaches 1 per μm at 2.43 eV, and at 3.14 eV all of them do, a spread of 0.71 eV. By axis, it is first reached at 2.43 eV across c and 3.13 eV along c.", "Up to 9 eV, the mean ε₂, smoothed by 0.1 eV, has peaks of 2.2 at 3.2 eV, 3.6 at 4.2 eV, 3.1 at 4.9 eV and 4.9 at 7.3 eV.", "The mean index rises by 0.1881 from 656 to 486 nm, for an Abbe number of 6.3, which doesn't count, since the crystal absorbs at or near those wavelengths.", "Sunlight (AM1.5G) offers 7.7 mA/cm² above the band gap of 2.38 eV, of which a film 500 nm thick on a mirror, with no reflection at its front, absorbs 6.7. With only the radiative loss of a perfect absorber with that gap, a film's efficiency would be 12.8%. That is as uncertain as the absorption near the edge.", "The shift exceeds the gap that it corrects, so the strength of the absorption near the edge is uncertain. Where that absorption is strong, the index is uncertain too, even at long wavelengths. In a magnet one shift for all transitions is crude, and those within an ion's own shell, which colour many such crystals, are missing. Its magnetic order, with its orbitals, has less symmetry than the given structure, and so adds to any difference between polarisations. Domains, or warmth, would average that part out. If p, d or f levels of Te form a band edge, spin–orbit coupling mixes them, which can brighten a weak or forbidden transition, though not one that parity forbids, and can shrink the spread between polarisations.", "The order of its spins splits polarisations that the given structure makes alike, so the spread of the onsets is unsure, and the birefringence may owe something to that order.", "The remaining notes are on the crystal's structure and ground state.", "A non-collinear magnetic order, of which none was calculated, is likely to be lower.", "Without a U, the gap in r²SCAN of a compound with moments on an open d shell can be several times too narrow."]}, "run_times": {"this_property": ["HSE06 single point with band energies (18 atoms, 36 k-points, bands at 6 k-points, spin-polarised): 51 s on 16 vCPUs (AMD EPYC).", "r²SCAN single point with independent-particle optics (18 atoms, 147 k-points, 145 bands, k·p interpolation between the k-points, spin-polarised): 90 s on 16 vCPUs (Intel Xeon).", "r²SCAN single point with independent-particle optics (18 atoms, 147 k-points, 1 k-point for the optics, 34 empty bands, spin-polarised): 20 s on 16 vCPUs (AMD EPYC).", "Together these used 43 vCPU-minutes."]}}